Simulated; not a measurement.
{"subject": "Segregation of Ar to the coincidence interface of Cu(111) with bcc Ta(110)", "series": ["Guests at the coincidence interface of Cu(111) with bcc Ta(110), in which the guest changes", "Ar at the interfaces of Cu (fcc), in which the other material or the faces that meet changes"], "method": "Plane-wave PAW r²SCAN, at a cutoff of 450 eV, with no spin–orbit coupling, zero-point energy or entropy. The periodic cell has 138 sites and one guest for every 0.78 nm² of the interface, 8.8 Å from its images. Its size is fixed, and its second interface, whose atoms are held, is 14.7 Å away across the Cu. The learned potential PET-MAD proposed forms at the interface from 104 starts. r²SCAN relaxed 9 of those forms, mostly the likeliest to be lowest. The perfect crystal, in a cell of 108 sites, was searched likewise. The starts had the guest both on sites and in holes, and an atom that it replaces goes to the perfect crystal. A guest beside a vacancy wasn't tried, and a large one may lie lower there. Nor was it tried on the sites of the Ta or inside that, where it may lie lower. Relaxations ran to 0.015 eV/Å, looser than the program's default, on 5 k-points with a Gaussian smearing of 0.25 eV. Each energy is a single point on 31 k-points, at a smearing of 0.15 eV, with a search for lower electronic states, extrapolated to no smearing. In those the program solves a few k-points and interpolates to the rest, which isn't its default, and the search's trials take a coarser mesh. The other cells' meshes are about as dense. The other methods are such single points on r²SCAN's lowest structures, scaled to their own volume of Cu: PBEsol (360 eV, lengths × 0.9964) and RPBE (360 eV, lengths × 1.0269). Neighbours are an element's atoms up to 1.25 times as far as its nearest. A segregation energy is a form's energy less that of the guest's lowest form in the perfect crystal, so a negative one means that the interface binds it. Whether the guest would dissolve or precipitate isn't tested.", "known_errors": "In our tests on 6 cases at interfaces, twice the area moved the lowest segregation energy by 0.04 eV on average (8% of the mean size, and at most 0.11 eV), and the change in the work of separation by 0.07 eV on average (8% of the mean size, and at most 0.18 eV). Harder searches on other potentials found a form over 0.05 eV lower, in the bulk or at the interface, in none of 20 random cases, and on the faces in 4 of 20. None of those tests had a compound wire or SiO2. ", "lab_check": "Too few measurements could be compared to pass or fail our segregation energies at interfaces. Against the only one, a loosely measured enthalpy at Al's interface with Al₂O₃, r²SCAN bound the guest too weakly, by 57% of the measured size.", "clean_interface": {"method": "r²SCAN", "surface_cells_of_wire_and_partner": [14, 10], "angle_between_their_shortest_lattice_vectors_deg": 10.2, "wire_strain_percent": 0, "partner_principal_strains_percent": [3.1, -2.7], "wire_thickness_A": 14.7, "partner_thickness_A": 9.2, "wire_atoms_in_a_full_layer": 14, "wire_atoms_added_at_the_interface": 0, "wires_outer_layers": [{"atoms": 14, "spacing_from_the_partners_first_layer_A": 2.31}], "pairs_across_the_interface": {"Cu-Ta": {"shortest_A": 2.53, "within_3.62_A": {"pairs_per_nm2": 58.1, "mean_A": 2.99}}}, "work_of_separation_J_m2": 3.49, "work_of_parting_one_layer_within_the_wire_J_m2": 3.08, "found_by": "learned potentials' searches over translations and the number of the wire's atoms, with the lowest forms relaxed in r²SCAN. The orientation and termination were chosen, and the interface was kept sharp."}, "in_the_perfect_crystal": [{"form": "in place of Cu", "r²SCAN": {"site_without_the_guest": {"neighbours": "12 Cu at a mean 2.53 Å", "Voronoi_volume_A3": 11.4}, "guest_to_neighbours_A": {"Cu": [2.67, 2.67, 2.67, 2.67, 2.67, 2.67, 2.67, 2.67, 2.67, 2.67, 2.67, 2.67]}, "guest_Voronoi_volume_A3": 13.5, "largest_move_of_the_host_A": 0.14, "guest_Bader_charge_e": -0.15}}], "at_the_interface": [{"form": "in place of Cu, 3.1 Å from the plane", "such_places_per_nm2": 1.29, "r²SCAN": {"site_without_the_guest": {"neighbours": "12 Cu at a mean 2.56 Å", "Voronoi_volume_A3": 11.8}, "guest_to_neighbours_A": {"Cu": [2.56, 2.63, 2.67, 2.67, 2.67, 2.7, 2.7, 2.71, 2.73, 2.91, 2.94, 3.0]}, "guest_Voronoi_volume_A3": 14.3, "largest_move_of_the_host_A": 0.32, "guest_Bader_charge_e": -0.14, "segregation_energy_eV": -0.53}}, {"form": "in place of Cu, 3.2 Å from the plane", "such_places_per_nm2": 1.29, "r²SCAN": {"site_without_the_guest": {"neighbours": "12 Cu at a mean 2.56 Å", "Voronoi_volume_A3": 11.8}, "guest_to_neighbours_A": {"Cu": [2.6, 2.65, 2.66, 2.67, 2.67, 2.67, 2.7, 2.7, 2.75, 2.9, 2.91, 2.96]}, "guest_Voronoi_volume_A3": 14.3, "largest_move_of_the_host_A": 0.44, "guest_Bader_charge_e": -0.14, "segregation_energy_eV": -0.5}}, {"form": "in place of Cu, 3.2 Å from the plane", "such_places_per_nm2": 1.29, "r²SCAN": {"site_without_the_guest": {"neighbours": "12 Cu at a mean 2.54 Å", "Voronoi_volume_A3": 11.6}, "guest_off_that_site_A": 0.38, "guest_to_neighbours_A": {"Cu": [2.53, 2.6, 2.65, 2.65, 2.68, 2.69, 2.71, 2.74, 2.76, 2.88, 2.94, 2.98]}, "guest_Voronoi_volume_A3": 14.2, "largest_move_of_the_host_A": 0.54, "guest_Bader_charge_e": -0.14, "segregation_energy_eV": -0.4}}, {"form": "in place of Cu, 3.2 Å from the plane", "such_places_per_nm2": 1.29, "r²SCAN": {"site_without_the_guest": {"neighbours": "12 Cu at a mean 2.55 Å", "Voronoi_volume_A3": 11.6}, "guest_off_that_site_A": 0.31, "guest_to_neighbours_A": {"Cu": [2.62, 2.62, 2.63, 2.63, 2.66, 2.68, 2.71, 2.72, 2.8, 2.82, 2.88, 2.88]}, "guest_Voronoi_volume_A3": 14.1, "largest_move_of_the_host_A": 0.5, "guest_Bader_charge_e": -0.14, "segregation_energy_eV": -0.31}}, {"form": "in place of Cu, 3.2 Å from the plane", "such_places_per_nm2": 1.29, "r²SCAN": {"site_without_the_guest": {"neighbours": "12 Cu at a mean 2.54 Å", "Voronoi_volume_A3": 11.6}, "guest_to_neighbours_A": {"Cu": [2.53, 2.58, 2.63, 2.64, 2.67, 2.72, 2.73, 2.76, 2.77, 2.8, 2.82, 2.9]}, "guest_Voronoi_volume_A3": 14.0, "largest_move_of_the_host_A": 0.32, "guest_Bader_charge_e": -0.15, "segregation_energy_eV": -0.27}}, {"form": "in place of Cu, 3.2 Å from the plane", "such_places_per_nm2": 1.29, "r²SCAN": {"site_without_the_guest": {"neighbours": "12 Cu at a mean 2.54 Å", "Voronoi_volume_A3": 11.6}, "guest_to_neighbours_A": {"Cu": [2.55, 2.6, 2.64, 2.66, 2.66, 2.7, 2.7, 2.72, 2.76, 2.78, 2.8, 2.85]}, "guest_Voronoi_volume_A3": 13.9, "largest_move_of_the_host_A": 0.37, "guest_Bader_charge_e": -0.15, "segregation_energy_eV": -0.21}}, {"form": "in place of Cu, 1.0 Å from the plane (the roomiest site)", "such_places_per_nm2": 1.29, "r²SCAN": {"site_without_the_guest": {"neighbours": "9 Cu at a mean 2.60 Å and 4 Ta at a mean 2.98 Å", "Voronoi_volume_A3": 13.2}, "guest_off_that_site_A": 0.36, "guest_to_neighbours_A": {"Ta": [2.54, 3.02], "Cu": [2.6, 2.61, 2.62, 2.68, 2.8, 2.81, 2.92, 2.94, 2.95]}, "guest_Voronoi_volume_A3": 15.3, "largest_move_of_the_host_A": 0.39, "guest_Bader_charge_e": -0.19, "segregation_energy_eV": -0.03}}, {"form": "in place of Cu, 3.4 Å from the plane (the tightest site)", "such_places_per_nm2": 1.29, "r²SCAN": {"site_without_the_guest": {"neighbours": "12 Cu at a mean 2.52 Å", "Voronoi_volume_A3": 11.2}, "guest_to_neighbours_A": {"Cu": [2.61, 2.61, 2.61, 2.63, 2.63, 2.65, 2.65, 2.65, 2.68, 2.68, 2.69, 2.73]}, "guest_Voronoi_volume_A3": 13.2, "largest_move_of_the_host_A": 0.21, "guest_Bader_charge_e": -0.16, "segregation_energy_eV": 0.11}}], "lowest_form": {"segregation_energy_eV": {"r²SCAN": -0.53, "PBEsol": -0.51, "RPBE": -0.71}, "agreement": "The methods agree on the sign. In r²SCAN, PBEsol and RPBE the interface binds the guest. They span 0.20 eV, or 28% of the largest."}, "cohesion": {"method": "The cell is parted between its two materials by 13 Å of vacuum, with a dipole correction, and relaxed. The change in the work of separation is the guest's energy on the faces less that in its lowest form at the interface (Rice and Wang's measure), so a positive one strengthens it and a negative one embrittles it. This is ideal brittle parting, with no plasticity, and it matters only as far as the guest gathers there. r²SCAN relaxed 6 of the potential's forms on the faces. The two materials stay joined at the cell's second interface.", "lab_check": "This sort missed its lab check, of the sign of a guest's effect on adhesion. With the guest in the lowest form that counted on either face, r²SCAN (in some cases r²SCAN+rVV10) had the right sign in 12 of 13 cases where it lowers a measured adhesion, and in 6 of 11 where it raises one (3 of 11 before we found values on oxides' faces unsound, and stopped counting them). With the guest kept on the wire's face those were 9 of 13 and 9 of 11. Most of the measurements are loose, and a bare face can be far more reactive than a real one.", "doubts": ["Some of these results are doubtful; see the notes after them."], "with_the_guest_on_the_face_of_the_wire": {"form": "added, 3.6 Å beyond the outermost plane of the face of Cu", "r²SCAN": {"guest_to_neighbours_A": {"Cu": [3.62, 4.4, 4.4, 4.41, 4.42, 4.43, 4.44]}, "largest_move_of_the_host_A": 0.04, "guest_Bader_charge_e": -0.02, "change_in_work_function_eV": -0.04, "segregation_energy_eV": -6.03}, "change_in_work_of_separation_eV_per_guest": {"r²SCAN": -5.5, "PBEsol": -5.32, "RPBE": -5.06}, "at_this_coverage": {"r²SCAN": {"J_m2": -1.14, "percent_of_the_clean_work": -32.6}}, "agreement": "The methods agree on the sign. In r²SCAN, PBEsol and RPBE it lowers the work of separation of the interface. They span 0.44 eV, or 8% of the largest."}, "with_the_guest_on_the_face_of_the_other_material": {"form": "added, 6.3 Å beyond the outermost plane of the face of Ta", "r²SCAN": {"guest_to_neighbours_A": {"Ta": [6.41, 6.63, 6.64, 6.77], "Cu": [6.85, 6.87, 6.9]}, "largest_move_of_the_host_A": 0.04, "guest_Bader_charge_e": 0.0, "change_in_work_function_eV": 0.16, "segregation_energy_eV": -6.0}, "change_in_work_of_separation_eV_per_guest": {"r²SCAN": -5.46, "PBEsol": -5.31, "RPBE": -5.09}, "at_this_coverage": {"r²SCAN": {"J_m2": -1.13, "percent_of_the_clean_work": -32.3}}, "agreement": "The methods agree on the sign. In r²SCAN, PBEsol and RPBE it lowers the work of this parting, which isn't the easiest. They span 0.37 eV, or 7% of the largest."}, "notes_on_the_results": {"doubts": ["The clean Cu parts more easily within itself, so this isn't where the joint would break, and its own atoms may also gain by staying on the other face."]}}, "structure": {"about": "The lowest form at the interface, relaxed in r²SCAN, in Å, from the guest outwards. The interface is normal to z.", "cell": [[7.585, 4.379, 0.0], [-2.528, 8.758, 0.0], [0.913, 1.747, 23.986]], "atoms": "Ar 0.00 0.00 0.00; Cu -0.33 1.44 2.10; Cu 1.30 2.25 -0.42; Cu 2.64 0.00 -0.37; Cu -1.37 -2.27 -0.35; Cu 1.31 -2.28 -0.50; Cu 1.61 -0.72 2.04; Cu -1.40 2.25 -0.55; Cu -1.56 -0.91 2.02; Cu -2.70 0.00 -0.42; Cu 1.23 0.75 -2.53; Cu -0.06 -1.49 -2.53; Cu -1.35 0.75 -2.57; Cu 0.17 -2.83 1.75; Cu -2.69 1.52 1.58; Cu 2.57 1.52 1.79; Cu 2.47 -1.43 -2.52; Cu -2.57 -1.44 -2.45; Cu -0.03 2.90 -2.56; Cu 1.09 3.52 1.73; Cu -1.31 3.66 1.40; Ta 0.06 -0.87 4.10; Cu 2.59 -3.02 1.44; Cu -0.05 -4.31 -0.51; Cu -3.94 -0.67 1.71; Cu 3.94 -0.86 1.60; Cu -2.55 -3.06 1.75; Cu -0.01 4.32 -0.57; Cu 3.76 2.20 -0.35; Cu 3.79 -2.20 -0.54; Cu -3.86 2.23 -0.48; Cu 3.74 0.75 -2.48; Cu 2.49 2.93 -2.50; Ta 1.19 1.74 4.09; Cu -1.32 -3.62 -2.53; Cu 1.23 -3.64 -2.58; Cu -3.84 0.75 -2.52; Ta -2.21 0.85 4.04; Cu -2.58 2.95 -2.57; Cu 1.19 -0.72 -4.55; Cu -1.34 -0.72 -4.56; Cu -0.06 1.47 -4.60; Cu 2.44 4.40 -0.43; Cu -2.52 -4.40 -0.46; Ta 3.40 0.03 4.02; Ta 2.33 -2.62 3.96; Ta -1.15 3.48 3.94; Cu 2.47 1.49 -4.56; Ta -0.95 -3.49 4.00; Cu -1.17 -5.04 1.65; Cu -0.06 -2.92 -4.60; Ta -3.22 -1.75 4.05; Cu -2.59 1.50 -4.62; Cu 1.24 5.12 -2.58; Cu 3.73 -0.71 -4.57; Cu 2.49 -2.89 -4.60; Cu -2.60 -2.90 -4.54; Cu -3.85 -0.70 -4.55; Cu 1.23 3.67 -4.62; Cu -1.30 3.68 -4.62; Ta 2.11 4.39 4.01; Ta -0.54 1.32 6.33; Cu 2.46 5.78 1.65; Ta -4.48 2.64 3.97; Ta 1.74 -0.44 6.33; Cu -0.07 0.02 -6.62; Ta -1.56 -1.31 6.35; Cu -2.57 -5.81 -2.56; Cu -1.31 -5.08 -4.61; Ta 0.72 -3.08 6.26; Cu 2.45 0.01 -6.58; Cu -5.09 1.50 -4.62; Cu -1.34 -2.18 -6.59; Cu 1.21 -2.18 -6.62; Cu -2.60 0.05 -6.61; Cu 1.20 2.23 -6.66; Cu -1.32 2.24 -6.67; Ta 2.75 2.19 6.35; Ta -3.84 0.44 6.31; Ta 0.47 3.94 6.27; Ta -2.81 3.06 6.25; Ta 4.00 -2.19 6.26; Ta -2.55 -3.94 6.30; Cu -3.87 -2.15 -6.58; Cu 3.75 -2.16 -6.66; Cu -0.04 -4.35 -6.68; Cu -0.04 4.42 -6.69; Cu -3.83 2.24 -6.71; Cu -2.59 -4.36 -6.62; Cu 2.49 4.43 -6.68; Ta 0.09 -0.87 8.64; Cu -0.06 -1.48 -8.61; Cu 1.21 0.74 -8.66; Cu -1.33 0.79 -8.66; Ta 1.10 1.75 8.65; Ta -2.18 0.87 8.63; Cu -2.62 -1.39 -8.57; Cu 2.45 -1.44 -8.66; Cu -0.06 2.96 -8.75; Ta 3.38 -0.02 8.62; Ta 2.36 -2.63 8.57; Ta -0.91 -3.51 8.59; Ta -1.18 3.49 8.57; Cu 3.69 0.76 -8.57; Ta -3.19 -1.77 8.65; Cu -1.34 -3.65 -8.67; Cu 2.49 2.99 -8.71; Cu 1.20 -3.61 -8.76; Cu -3.83 0.82 -8.79; Cu -2.58 2.99 -8.83; Ta 2.11 4.38 8.60; Ta -4.45 2.62 8.57; Cu 1.20 5.14 -8.77; Cu -1.31 -0.75 -10.54; Cu 0.03 1.39 -10.72; Cu 1.11 -0.75 -10.73; Cu -2.62 -5.81 -8.75; Ta -0.55 1.34 10.94; Ta 1.76 -0.46 10.89; Cu 2.50 1.56 -10.74; Ta -1.52 -1.34 10.95; Cu -2.68 -2.83 -10.52; Cu -0.24 -2.98 -10.83; Cu 3.60 -0.58 -10.69; Cu -2.40 1.59 -10.92; Ta 0.74 -3.08 10.85; Cu 2.43 -2.77 -10.82; Ta 2.74 2.16 10.93; Cu -3.71 -0.59 -10.84; Cu 1.24 3.60 -10.84; Ta -3.85 0.42 10.88; Ta 0.46 3.97 10.88; Cu -1.22 3.79 -10.90; Ta -2.83 3.05 10.84; Ta 4.02 -2.20 10.86; Ta -2.54 -3.98 10.89; Cu -5.21 1.42 -10.90; Cu -1.52 -5.15 -10.92"}, "run_times": ["relaxations with the learned potential PET-MAD, which propose the guest's sites, 3 runs (108 to 138 atoms): 138 to 507 s each on 16 vCPUs (AMD EPYC).", "r²SCAN relaxation, 18 runs (108 to 139 atoms): 95 to 2,394 s each on 8 vCPUs (AMD EPYC, Intel Xeon).", "r²SCAN single point, with a search for lower electronic states, in the DFT code, 2 runs (108 atoms): 354 to 717 s each on 16 vCPUs (AMD EPYC, Intel Xeon).", "PBEsol stresses of the perfect crystal, for its lattice, in the DFT code (1 atoms): 4 s on 16 vCPUs (AMD EPYC).", "PBEsol single point, with a search for lower electronic states, in the DFT code, 2 runs (108 atoms): 319 to 572 s each on 8 vCPUs (AMD EPYC, AMD EPYC 9755).", "RPBE stresses of the perfect crystal, for its lattice, in the DFT code (1 atoms): 5 s on 16 vCPUs (AMD EPYC).", "RPBE single point, with a search for lower electronic states, in the DFT code, 2 runs (108 atoms): 466 to 869 s each on 8 vCPUs (AMD EPYC, Intel Xeon).", "r²SCAN single point, with a search for lower electronic states, in the DFT code (138 atoms): 59 s on one H200.", "r²SCAN single point, with a search for lower electronic states, in the DFT code, 13 runs (138 to 139 atoms): 59 to 94 s each on one H100.", "PBEsol single point, with a search for lower electronic states, in the DFT code, 6 runs (138 to 139 atoms): 26 to 44 s each on one H100.", "RPBE single point, with a search for lower electronic states, in the DFT code, 5 runs (138 to 139 atoms): 28 to 41 s each on one H100.", "r²SCAN relaxation (138 atoms): 17 s on one H200.", "r²SCAN relaxation, 8 runs (138 to 139 atoms): 11 to 40 s each on one H100.", "RPBE single point, with a search for lower electronic states, in the DFT code (138 atoms): 44 s on one H200."]}